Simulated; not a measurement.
{"material": "ZrO2 with Al on 6.25% of the cation sites and compensating vacancies on 1.56% of the O sites, with the dopants filling adjacent cation planes in turn, normal to the polar phase's c axis, stress-free", "series": ["ZrO2 with 2 Al on cation sites and 1 anion vacancy, in a cell of 32 formula units, stress-free: the dopants' arrangement changes", "ZrO2 with 2 X on cation sites and 1 anion vacancy, in a cell of 32 formula units, with the dopants filling adjacent cation planes in turn, normal to the polar phase's c axis, stress-free: the element X changes", "ZrO2 with 2n Al on cation sites and n anion vacancies, in a cell of 32 formula units, with the dopants filling adjacent cation planes in turn, normal to the polar phase's c axis, stress-free: the number n changes"], "method": "Plane-wave PAW DFT in our DFT code, with static nuclei, in a neutral periodic cell of 32 formula units, Zr30Al2O63. Structures were searched with the learned potential PET-MAD, which also proposed the steps, and relaxed on r²SCAN+rVV10's forces at the k-point (¼, ¼, ¼). Values in r²SCAN, PBEsol and LDA are each relaxed again in that functional, on its own lattice, and HSE06's are single points on the r²SCAN+rVV10 structures. Energies, gaps and charges are taken on four k-points that include Γ, after a search for lower electronic states, which also tries spin in the main method, and in the others if the gap is narrow. A gap is between the last filled and the first empty level there, a defect's included. The smooth cutoff is centred at 570 eV, or 510 eV in HSE06. The cell's edges are free and its angles held. The polar phase's long axis is a, its polar and spacer layers alternate along b, and its polar axis is c. Space groups are those of the pure oxides. The starting state was tested for a plateau by relaxing its atoms further, towards 0.001 eV/Å, and then its cell if they moved, and any fall of over 0.5 meV per formula unit was kept. The reversed states and any minimum on a route weren't tested so. Coordinations are Hoppe's effective ones, with their weighted bond lengths. The dopants' and vacancies' sites aren't searched again in the reversed state, so it can differ in energy. Uniform reversal is a climbing elastic band on which the rows of anions along c are held in step, as is the ions' net shift along a and b. The atoms are otherwise free. A barrier is its top over the starting state. That top wasn't tested for a second unstable direction, so a lower way may lie beside it. The polarisation is half the charge that a reversal moves along c, by Berry phases. Those phases, and the images' and the reversed state's energies, are at (¼, ¼, ¼). The steepest slope is the field along c at which the band's own path would run downhill throughout. Nothing is relaxed in a field, so it only estimates the intrinsic coercive field. Real films switch by nuclei and moving walls, at lower fields. The free path holds no atoms, and its barrier depends on the cell's size. It was searched with PET-MAD, on which its way between the saddles rests. The other methods have only the saddle that is highest in the main one.", "known_errors": ["The checks against measurements give mean differences, for r²SCAN+rVV10 unless another method is named. Our marks were set beforehand. A value's is in brackets, and changes between compositions or stresses have to be within 50% of their size, with 80% going the right way.", "The polarisation by the tetragonal route, against spontaneous ones inferred from Y-doped HfO2 films: 12% off on 3 values (mark 20%). This met our marks.", "That polarisation, against √3 times the remanent one of (111) HfO2 films with Ce, Y or Zr: 2.1 times as large on 5 values (mark 20%); the changes are 46% off; 2 of 2 go the right way. This missed our marks. A remanent value counts only the part of a film that is polar and switches.", "The steepest slope of a uniform reversal's energy against its polarisation, on the route where it's least, against the coercive fields along c of (111) HfO2 films with Ce, Y or Zr: 7.7 times as large on 5 values (mark 50%). This missed our marks. Films switch by nuclei and moving walls.", "Barriers have no measured values. Other dopants weren't checked, nor the effects of vacancies or strain.", "VASP's r²SCAN+rVV10 differs by 4% on 22 barriers (of 74 meV per formula unit on average).", "In undoped crystals, on 24 barriers (of 106 meV per formula unit on average), the differences from the RPA are 5% for r²SCAN+rVV10, 7% for r²SCAN, 5% for PBEsol, 9% for LDA and 12% for HSE06.", "The free path is searched twice, the second time harder, and the lower sound one is kept. ", "Our DFT code warns that the Berry phases' mesh is coarse, but 2×2×4 k-points changed 15 polarisations by 0.3% at most.", "Another quasi-random arrangement of the dopants changed 48 uniform barriers by 11% on average, and 37 meV per formula unit at most."], "starting_state": {"r²SCAN+rVV10": {"a_b_c_A": [5.259, 5.049, 5.072], "volume_per_cation_site_A3": 33.66, "by_element": {"Al": {"coordination": 4.7, "bond_A": 1.878, "bader_charge_e": 2.58}, "Zr": {"coordination": 6.6, "bond_A": 2.14, "bader_charge_e": 2.69}, "O": {"coordination": 3.2, "bond_A": 2.118, "bader_charge_e": -1.36}}, "mean_anion_shifts_from_fluorite_A": {"tetragonal_along_a": 0.359, "polar_along_c": 0.251, "antipolar_along_c": 0.247}}, "gap_eV": {"r²SCAN+rVV10": 4.34, "HSE06": 5.48}}, "uniform_reversal": {"by the tetragonal structure": {"motion": "The threefold oxygens go back through their fluorite sites, and the same layers end polar.", "no_band_to_a_reversed_state": "In r²SCAN+rVV10 the reversed state relaxed to a structure nearer to the tetragonal phase. It ended 0.27 Å rms from the pure tetragonal phase, with 1 atom over 0.7 Å from its sites, and 10% of the way to the monoclinic phase.", "barrier_to_the_tetragonal_phase_meV_per_formula_unit": {"r²SCAN+rVV10": 25.8, "HSE06": 26.5}, "r²SCAN+rVV10": {"tetragonal_minimum": "yes", "anions'_mean_travel_against_the_cations_A": 0.24, "effective_charge_of_an_anion_over_that_travel_e": -1.96, "images": {"charge_switched_uC_per_cm2": [0.0, 6.5, 13.4, 22.2, 29.0, 36.3, 44.0], "energy_meV_per_formula_unit": [0.0, 5.9, 18.3, 25.8, 20.5, 10.4, 4.6], "largest_force_left_eV_per_A": 0.04}}, "top": {"r²SCAN+rVV10": {"a_b_c_A": [5.226, 5.073, 5.081], "volume_per_cation_site_A3": 33.67, "by_element": {"Al": {"coordination": 4.1, "bond_A": 1.825, "bader_charge_e": 2.58}, "Zr": {"coordination": 6.3, "bond_A": 2.134, "bader_charge_e": 2.69}, "O": {"coordination": 3.1, "bond_A": 2.106, "bader_charge_e": -1.36}}, "mean_anion_shifts_from_fluorite_A": {"tetragonal_along_a": 0.312, "polar_along_c": 0.124, "antipolar_along_c": 0.105}}, "gap_eV": {"r²SCAN+rVV10": 4.52, "HSE06": 5.66}}}, "with the layers changing roles": {"motion": "The spacer layers turn polar as the polar ones turn into spacers. Halfway is the Pbcn structure, or the tetragonal one where the antipolar shift vanishes.", "barrier_meV_per_formula_unit": {"r²SCAN+rVV10": 33.1, "r²SCAN": 30.9, "PBEsol": 34.7, "LDA": 34.1, "HSE06": 31.7}, "polarisation_uC_per_cm2": {"r²SCAN+rVV10": 43.1, "r²SCAN": 40.4, "PBEsol": 44.7, "LDA": 46.9}, "steepest_slope_as_a_field_there_and_back_MV_per_cm": {"r²SCAN+rVV10": [6.9, 3.4], "r²SCAN": [7.3, 3.0], "PBEsol": [7.7, 3.6], "LDA": [7.2, 5.6]}, "reversed_state's_energy_meV_per_formula_unit": {"r²SCAN+rVV10": 25.7, "r²SCAN": 24.0, "PBEsol": 27.0, "LDA": 28.9}, "antipolar_shift_near_halfway_A": {"r²SCAN+rVV10": 0.03, "r²SCAN": 0.03, "PBEsol": 0.03, "LDA": 0.03}, "r²SCAN+rVV10": {"anions'_mean_travel_against_the_cations_A": 0.471, "effective_charge_of_an_anion_over_that_travel_e": -1.95, "images": {"charge_switched_uC_per_cm2": [0.0, 3.1, 6.9, 10.8, 16.9, 22.2, 28.3, 36.1, 47.9, 56.6, 63.9, 70.4, 75.5, 81.0, 86.3], "energy_meV_per_formula_unit": [0.0, 1.2, 5.7, 11.3, 19.3, 23.3, 22.4, 18.4, 18.8, 25.7, 31.1, 33.1, 31.7, 28.0, 25.7], "largest_force_left_eV_per_A": 0.07}}, "top": {"r²SCAN+rVV10": {"a_b_c_A": [5.253, 5.072, 5.071], "volume_per_cation_site_A3": 33.78, "by_element": {"Al": {"coordination": 4.2, "bond_A": 1.839, "bader_charge_e": 2.58}, "Zr": {"coordination": 6.3, "bond_A": 2.133, "bader_charge_e": 2.69}, "O": {"coordination": 3.1, "bond_A": 2.109, "bader_charge_e": -1.36}}, "mean_anion_shifts_from_fluorite_A": {"tetragonal_along_a": 0.329, "polar_along_c": -0.128, "antipolar_along_c": 0.128}}, "gap_eV": {"r²SCAN+rVV10": 4.31, "HSE06": 5.46}}}, "across the cation planes": {"motion": "The threefold oxygens go on through a plane of cations, by the Pbcm structure. That moves charge the opposite way to the other two routes.", "barrier_meV_per_formula_unit": {"r²SCAN+rVV10": 104.0, "r²SCAN": 116.6, "PBEsol": 108.3, "LDA": 104.1, "HSE06": 135.1}, "polarisation_uC_per_cm2": {"r²SCAN+rVV10": 69.9, "r²SCAN": 71.5, "PBEsol": 69.1, "LDA": 68.9}, "steepest_slope_as_a_field_there_and_back_MV_per_cm": {"r²SCAN+rVV10": [10.2, 10.2], "r²SCAN": [11.1, 11.1], "PBEsol": [10.9, 10.9], "LDA": [11.4, 11.4]}, "reversed_state's_energy_meV_per_formula_unit": {"r²SCAN+rVV10": -0.1, "r²SCAN": -0.1, "PBEsol": -0.1, "LDA": -0.1}, "r²SCAN+rVV10": {"anions'_mean_travel_against_the_cations_A": 0.747, "effective_charge_of_an_anion_over_that_travel_e": -2.0, "images": {"charge_switched_uC_per_cm2": [0.0, 7.9, 17.8, 31.4, 49.0, 69.8, 90.7, 108.2, 122.0, 131.8, 139.7], "energy_meV_per_formula_unit": [0.0, 9.5, 30.1, 58.7, 89.1, 103.7, 89.1, 58.6, 29.8, 9.5, -0.1], "largest_force_left_eV_per_A": 0.04}}, "top": {"r²SCAN+rVV10": {"a_b_c_A": [5.256, 4.975, 5.02], "volume_per_cation_site_A3": 32.81, "by_element": {"Al": {"coordination": 4.9, "bond_A": 1.874, "bader_charge_e": 2.58}, "Zr": {"coordination": 6.2, "bond_A": 2.129, "bader_charge_e": 2.67}, "O": {"coordination": 3.0, "bond_A": 2.096, "bader_charge_e": -1.35}}, "mean_anion_shifts_from_fluorite_A": {"tetragonal_along_a": 0.358, "polar_along_c": 0.617, "antipolar_along_c": 0.617}}, "gap_eV": {"r²SCAN+rVV10": 4.27, "HSE06": 5.3}}}}, "easiest_uniform_route": {"r²SCAN+rVV10": "with the layers changing roles", "r²SCAN": "with the layers changing roles", "PBEsol": "with the layers changing roles", "HSE06": "with the layers changing roles"}, "lowest_free_path_found": {"search": "PET-MAD relaxed 8 paths, towards 2 reversed states. The one that was kept, by its r²SCAN+rVV10 top, began as the route with the layers changing roles, taken as a moving front. It has 2 high summits in PET-MAD, of which r²SCAN+rVV10 refined 1.", "barrier_meV_per_formula_unit": {"r²SCAN+rVV10": 28.1, "r²SCAN": 25.2, "PBEsol": 30.1, "LDA": 29.4, "HSE06": 26.7}, "r²SCAN+rVV10": {"barrier_eV_per_cell": 0.9, "barrier_over_the_lowest_uniform_one": 0.85, "rows_of_oxygen_at_the_top": {"under a fifth of the way": 1, "on their way": 7, "over four fifths of the way": 8}}, "top": {"r²SCAN+rVV10": {"a_b_c_A": [5.252, 5.07, 5.074], "volume_per_cation_site_A3": 33.78, "by_element": {"Al": {"coordination": 4.2, "bond_A": 1.831, "bader_charge_e": 2.58}, "Zr": {"coordination": 6.3, "bond_A": 2.134, "bader_charge_e": 2.69}, "O": {"coordination": 3.1, "bond_A": 2.108, "bader_charge_e": -1.36}}, "mean_anion_shifts_from_fluorite_A": {"tetragonal_along_a": 0.332, "polar_along_c": -0.128, "antipolar_along_c": 0.133}}, "gap_eV": {"r²SCAN+rVV10": 4.39, "HSE06": 5.54}}}, "changes": {"from": "ZrO2 with Al on 6.25% of the cation sites and compensating vacancies on 1.56% of the O sites, stress-free", "the barrier to uniform reversal with the layers changing roles, in meV per formula unit": {"r²SCAN+rVV10": 6.7, "r²SCAN": 6.2, "PBEsol": 7.0, "HSE06": 6.7, "methods_agree_on_the_sign": "yes among these, but there is no value in LDA", "note": "The other case's record lists a doubt on this."}, "the barrier to uniform reversal across the cation planes, in meV per formula unit": {"r²SCAN+rVV10": -22.6, "r²SCAN": -23.1, "PBEsol": -18.2, "LDA": -18.0, "HSE06": -22.9, "methods_agree_on_the_sign": "yes"}, "the barrier on the lowest free path found, in meV per formula unit": {"r²SCAN+rVV10": 4.2, "r²SCAN": 3.1, "PBEsol": 5.7, "LDA": 3.0, "HSE06": 4.6, "methods_agree_on_the_sign": "yes"}, "the polarisation that reverses across the cation planes, in μC/cm²": {"r²SCAN+rVV10": -3.9, "r²SCAN": -3.7, "PBEsol": -3.1, "LDA": -3.4, "methods_agree_on_the_sign": "yes"}}, "r²SCAN+rVV10_structure_at_the_top_with_the_layers_changing_roles": {"cell_A": [[10.505, 0.0, 0.0], [0.0, 10.145, 0.0], [0.0, 0.0, 10.143]], "fractional_positions": {"Al": "0.0531 0.0165 0.0406; 0.7402 0.7513 0.0210", "Zr": "0.0076 0.9962 0.5252; 0.9863 0.2390 0.2677; 0.9914 0.2504 0.7742; 0.0077 0.4863 0.0314; 0.9999 0.4938 0.5193; 0.9863 0.7507 0.2672; 0.0014 0.7378 0.7675; 0.2399 0.9930 0.2833; 0.2333 0.9972 0.7827; 0.2658 0.2624 0.0290; 0.2573 0.2565 0.5271; 0.2372 0.4975 0.2811; 0.2362 0.4955 0.7782; 0.2545 0.7581 0.0280; 0.2571 0.7567 0.5294; 0.5065 0.9981 0.0284; 0.5054 0.0041 0.5195; 0.4950 0.2605 0.2789; 0.4881 0.2635 0.7752; 0.5127 0.5010 0.0295; 0.5098 0.4995 0.5236; 0.4908 0.7556 0.2769; 0.4866 0.7557 0.7750; 0.7482 0.9839 0.2593; 0.7258 0.0015 0.7698; 0.7552 0.2477 0.0143; 0.7586 0.2563 0.5180; 0.7505 0.5021 0.2639; 0.7456 0.5094 0.7770; 0.7564 0.7589 0.5292", "O": "0.1781 0.1095 0.1226; 0.0882 0.1070 0.3766; 0.1632 0.1137 0.6308; 0.0743 0.1026 0.8830; 0.1099 0.3610 0.1506; 0.1433 0.3670 0.4015; 0.1017 0.3720 0.6493; 0.1442 0.3602 0.8983; 0.1609 0.6137 0.1257; 0.0848 0.6098 0.3767; 0.1511 0.6216 0.6348; 0.0814 0.5995 0.8788; 0.0957 0.8787 0.1528; 0.1430 0.8638 0.4026; 0.1043 0.8704 0.6524; 0.1263 0.8687 0.9082; 0.4257 0.1557 0.1175; 0.3365 0.1434 0.3742; 0.4188 0.1519 0.6192; 0.3286 0.1501 0.8687; 0.3592 0.3957 0.1511; 0.3932 0.3870 0.4011; 0.3519 0.3899 0.6495; 0.3930 0.3940 0.8999; 0.4165 0.6516 0.1179; 0.3341 0.6437 0.3751; 0.4119 0.6457 0.6221; 0.3246 0.6527 0.8681; 0.3498 0.8912 0.1479; 0.3922 0.8860 0.3990; 0.3504 0.8911 0.6496; 0.3908 0.8901 0.8987; 0.6713 0.1046 0.1167; 0.5858 0.1078 0.3668; 0.6635 0.1111 0.6176; 0.5797 0.1117 0.8714; 0.6097 0.3712 0.1491; 0.6455 0.3688 0.3965; 0.6039 0.3729 0.6487; 0.6458 0.3698 0.8970; 0.6703 0.6171 0.1133; 0.5868 0.6072 0.3680; 0.6598 0.6179 0.6277; 0.5803 0.6083 0.8689; 0.5950 0.8736 0.1540; 0.6464 0.8644 0.3979; 0.5997 0.8727 0.6488; 0.6553 0.8656 0.9081; 0.9263 0.1056 0.1229; 0.8338 0.1367 0.3675; 0.9172 0.1450 0.6160; 0.8312 0.1399 0.8623; 0.8562 0.3579 0.1451; 0.8957 0.3784 0.3924; 0.8497 0.3839 0.6462; 0.8938 0.3895 0.8939; 0.9136 0.5965 0.1611; 0.8362 0.6342 0.3937; 0.9030 0.6284 0.6401; 0.8360 0.6722 0.8903; 0.8373 0.8415 0.1380; 0.8945 0.8828 0.3968; 0.8576 0.8813 0.6681"}}, "run_times": ["tighter r²SCAN+rVV10 relaxations of the phases in our DFT code, 4 runs (95 atoms): 47 to 66 s each on 8 vCPUs (AMD EPYC 9755).", "one route's r²SCAN+rVV10 relaxations and elastic bands in our DFT code, with starts and steps from PET-MAD, 3 runs (95 atoms): 543 to 1,199 s each on 8 vCPUs (AMD EPYC 9755).", "a search for paths with PET-MAD, and its r²SCAN+rVV10 saddles in our DFT code, 2 runs (95 atoms): 428 to 1,006 s each on 16 vCPUs (Intel Xeon 6975P-C).", "r²SCAN+rVV10 single points in our DFT code, with a search for lower electronic states and Bader charges (95 atoms): 1,917 s on 8 vCPUs (Intel Xeon 6975P-C).", "the phases, bands and saddle relaxed again in r²SCAN, in our DFT code, with steps from PET-MAD (95 atoms): 1,005 s on 8 vCPUs (AMD EPYC 9755).", "tighter r²SCAN relaxations of the phases in our DFT code (95 atoms): 174 s on 8 vCPUs (AMD EPYC 9755).", "r²SCAN single points in our DFT code, with a search for lower electronic states (95 atoms): 621 s on 8 vCPUs (AMD EPYC 9755).", "the phases, bands and saddle relaxed again in PBEsol, in our DFT code, with steps from PET-MAD (95 atoms): 769 s on 8 vCPUs (AMD EPYC 9755).", "tighter PBEsol relaxations of the phases in our DFT code (95 atoms): 118 s on 8 vCPUs (AMD EPYC 9755).", "PBEsol single points in our DFT code, with a search for lower electronic states (95 atoms): 129 s on 8 vCPUs (AMD EPYC 9755).", "the phases, bands and saddle relaxed again in LDA, in our DFT code, with steps from PET-MAD (95 atoms): 1,109 s on 8 vCPUs (AMD EPYC 9755).", "tighter LDA relaxations of the phases in our DFT code (95 atoms): 120 s on 8 vCPUs (AMD EPYC 9755).", "LDA single points in our DFT code, with a search for lower electronic states (95 atoms): 204 s on 8 vCPUs (AMD EPYC 9845).", "HSE06 single points in our DFT code, with a search for lower electronic states, 2 runs (95 atoms): 12 to 50 s each on one H100.", "r²SCAN+rVV10 single points in our DFT code, with a search for lower electronic states and Berry phases (95 atoms): 1,807 s on 8 vCPUs (AMD EPYC 9755).", "r²SCAN single points in our DFT code, with a search for lower electronic states and Berry phases (95 atoms): 1,443 s on 8 vCPUs (AMD EPYC 9755).", "PBEsol single points in our DFT code, with a search for lower electronic states and Berry phases (95 atoms): 310 s on 8 vCPUs (AMD EPYC 9755).", "LDA single points in our DFT code, with a search for lower electronic states and Berry phases (95 atoms): 237 s on 8 vCPUs (AMD EPYC 9755)."]}